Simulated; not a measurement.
{"formula": "Ti2CrCoRh2Al2", "space_group": "P-4m2", "property": "electric field gradients and quadrupole couplings", "method": {"name": "r²SCAN", "program": "dft", "known_error": "In our tests on 74 crystals, none a known magnet or with a U, 83 quadrupole couplings lay typically 10% from the measured ones, but small ones can be far off, and in four salts with nearly degenerate d orbitals Fe's Mössbauer splittings were mostly 1.6 to 3 times too large."}, "notes": ["The gradients are for atoms at rest. Vzz is the tensor's principal value of largest size. A coupling is the size of eQVzz/h, for the isotope's tabulated quadrupole moment Q (Stone, IAEA, INDC(NDS)-0833, 2021). A site's number counts its element's sites in the structure's order.", "The gradients are those of the magnetic state, whose order, uneven filling of the orbitals or slight distortion can give a site a gradient or an asymmetry that the structure's symmetry forbids. Where it makes a site's atoms differ, the largest is given. An NQR line leaves out the hyperfine field of that order, which would split it.", "The remaining notes are on the crystal's structure and ground state.", "r²SCAN puts the magnetic metals Cr, Fe and Co too low in energy beside many of their compounds, so one that has been made can seem unstable, most of all where that element is among its competing phases.", "r²SCAN can give a metal moments that are too large, or that the real one lacks, and can choose the wrong order."], "caution": "Some of these results are doubtful; see the notes after them.", "values": {"sites": {"Ti": {"Vzz_1e21_V_per_m2": -0.89, "asymmetry": 0.89, "isotope": "49Ti", "quadrupole_coupling_size_MHz": 5.29, "highest_NQR_line_MHz": 1.04}, "Cr": {"Vzz_1e21_V_per_m2": 0.82, "asymmetry": 0.0, "isotope": "53Cr", "quadrupole_coupling_size_MHz": 2.98, "highest_NQR_line_MHz": 1.49}, "Co": {"Vzz_1e21_V_per_m2": -0.14, "asymmetry": 0.0, "isotope": "59Co", "quadrupole_coupling_size_MHz": 1.39, "highest_NQR_line_MHz": 0.297}, "Rh1": {"Vzz_1e21_V_per_m2": 0.24, "asymmetry": 0.0}, "Rh2": {"Vzz_1e21_V_per_m2": 1.39, "asymmetry": 0.0}, "Al": {"Vzz_1e21_V_per_m2": -0.37, "asymmetry": 0.63, "Vzz_axis": "at right angles to c", "isotope": "27Al", "quadrupole_coupling_size_MHz": 1.33, "highest_NQR_line_MHz": 0.373}}}, "structure": {"cell": {"a": 4.255, "c": 6.069}, "sites": [["Ti", "2g", 0, 0.5, 0.2559], ["Cr", "1a", 0, 0, 0], ["Co", "1c", 0.5, 0.5, 0.5], ["Rh", "1b", 0.5, 0.5, 0], ["Rh", "1d", 0, 0, 0.5], ["Al", "2g", 0, 0.5, 0.7402]], "relaxed_in": "r²SCAN", "starting_structure": "a calculated one from the Open Quantum Materials Database"}, "ground_state": {"method": "r²SCAN", "program": "dft", "energy_above_hull_meV_per_atom": 10, "magnetic_order": "ferrimagnetic"}, "notes_on_the_results": {"notes": ["By Löwdin's projections, Al's p orbital along the axis of Vzz holds 0.91 electrons, and the two across it 0.89 each on average. These counts move charge from anions to cations, so they compare only between sites with like neighbours, and to about 0.03 electron. In our tests an imbalance of under 0.2 electron followed the gradient poorly.", "At Ti, Cr, Co, Rh1 and Rh2, a coarser mesh of k-points may change the gradient by up to a quarter, or by 0.04 × 10²¹ V/m² where it is small.", "Where the asymmetry is near 1, Vzz's sign and axis say little."]}, "run_times": {"this_property": ["r²SCAN single point with electric field gradients, 2 runs (8 atoms, spin-polarised): 47 s (1,694 k-points) and 88 s (3,528 k-points) on 16 vCPUs (AMD EPYC).", "r²SCAN single point (8 atoms, 768 k-points, spin-polarised): 2.0 min on 4 vCPUs (AMD EPYC).", "Together these used 44 vCPU-minutes."]}}